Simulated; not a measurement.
{"reaction": "Si(vinyl)(NMe2)3 → Si(NMe2)3 + vinyl", "what": "Loss of vinyl from tris(dimethylamino)(vinyl)silane as a radical, in the gas", "ligands": {"vinyl": "vinyl", "NMe2": "dimethylamido"}, "about": "Each species is calculated as one uncharged molecule in vacuum, in its lowest form found, whatever its form in a real solid, liquid or vapour. Molecules are chosen to fill series, and some have never been made.", "series": ["Loss of vinyl from M(vinyl)(NMe2)3 as a radical, in the gas", "Loss of X from Si(NMe2)3X as a radical, in the gas", "Loss of vinyl from Si(vinyl)Z3 as a radical, in the gas"], "method": {"program": "The DFT code, in Gaussian basis sets, with all electrons and scalar relativity (X2C).", "structures": "Shapes, conformers and spins were searched with the learned potential OrbMol-v2. The lowest few of each spin were then relaxed in PBE0-D3(BJ), which also gave the harmonic vibrations. That used x2c-TZVPPall on C and H, and the energies' basis on other atoms.", "energies": "Single points on those structures, each with a search for lower electronic states, in x2c-TZVPPall (quadruple zeta from K on) with added diffuse functions, and with no counterpoise correction. Open shells are unrestricted, and so is a singlet where that lowers it. Each species has the spin that is lowest in ωB97M-V, which is the main method. ωB97M(2) is a double hybrid.", "CCSD(T)": "On restricted Hartree–Fock orbitals, in x2c-TZVPPall, plus MP2's change on going to x2c-QZVPPall with added diffuse functions. Hf to Hg instead have cc-pwCVTZ-PP and cc-pwCVQZ-PP, with core potentials. The valence is correlated, with any shells just under it, and the rest is frozen. It isn't extrapolated to a complete basis.", "thermal_terms": "An ideal gas at 1 bar, of rigid rotors with PBE0-D3(BJ)'s unscaled harmonic vibrations. The entropy of modes under about 100 cm⁻¹ is damped by Grimme's formula. Only one conformer counts, so entropies and free energies of floppy molecules are rough. All the methods share these terms, and the spin–orbit shift.", "charges_and_bond_orders": "Intrinsic charges and spin populations come from the DFT code's own form of intrinsic atomic orbitals, and bond orders are Wiberg–Mayer indices in similar orbitals.", "spin_orbit_coupling": "Only degenerate radicals' first-order lowering is counted, from their PBE0 orbitals, or for a free atom from the DFT code's built-in PBE atom."}, "check_against_measurements": "This reaction counts as unchecked, as the check had too few cases like it. On 36 measured main-group bond enthalpies (nearly all to H, halogens or alkyls, and none of them to Ga or In), ωB97M-V is off by a mean of 10 kJ/mol (3.1%), and passes the marks that were set beforehand.", "check_of_the_search": "Of 139 random reactions that were searched again, with 2.5 times the effort and other random starts, 0 of 263 species and 2 of 32 saddles came out over 4 kJ/mol lower. The largest fall in a barrier was 41 kJ/mol (13%). The reaction enthalpies moved by a mean of 0.1 kJ/mol (0.04%). That leaves out 1 whose repeat hadn't ended.", "products_less_reactants": {"enthalpy_at_298_K_kJ_per_mol": {"ωB97M-V": 432.1, "PBE0-D3(BJ)": 405.5, "r²SCAN-D4": 385.5, "ωB97M(2)": 429.7, "CCSD(T)": 422.7}, "agreement": "The 5 values agree on its sign. They span 47 kJ/mol, or 11% of ωB97M-V's.", "its_parts_kJ_per_mol": {"ωB97M-V electronic energy": 447.1, "spin–orbit shift": 0.0, "PBE0-D3(BJ) zero-point energy": -19.4, "heating to 298 K": 4.3}, "PBE0-D3(BJ)_entropy_at_298_K_J_per_mol_K": 195, "ωB97M-V_Gibbs_energy_at_1_bar_kJ_per_mol": {"298 K": 374, "500 K": 334, "700 K": 295}, "D3(BJ)_dispersion's_part_of_PBE0's_value_kJ_per_mol": 19.0}, "the_broken_bond_in_PBE0-D3(BJ)": {"ligand": "vinyl", "distances_Å": {"Si–C": 1.865}, "bond_order": 0.81, "relaxed_force_constant_N_per_m": 292, "ligand's_intrinsic_charge_e": -0.32, "ligand's_Bader_charge_e": -0.74, "electronic_energy_to_part_the_unrelaxed_fragments_kJ_per_mol": 446, "their_relaxation_afterwards_kJ_per_mol": {"the rest": -5, "the ligand": -21}}, "ceilings_on_the_rate": {"method": "A rough ceiling, as no path was searched: the equilibrium constant, times the rate at which the two products would rejoin if every collision of hard spheres 5 Å across did so, and at most kT/h. A barrier to rejoining, a change of spin or the need to line up makes the real rate lower, perhaps by powers of ten. It's the forward rate alone, in the high-pressure limit, so a small molecule at a reactor's pressure can be far slower, and a surface far faster. The rates aren't checked against measurements, and an error of 10 kJ/mol changes one 8-fold at 300 °C. The methods share their entropies, whose error can be tenfold too, and isn't in the spread.", "200 °C": {"log10_of_the_rate_per_s": {"ωB97M-V": -27.6, "PBE0-D3(BJ)": -24.6, "r²SCAN-D4": -22.4, "ωB97M(2)": -27.3, "CCSD(T)": -26.5}, "spread_across_methods_in_powers_of_ten": 5.1, "in_ωB97M-V": {"set_by": "the products' parting", "ΔH_kJ_per_mol": 432, "log10_of_the_prefactor_of_exp(−ΔH/RT)_per_s": 20.1}}, "300 °C": {"log10_of_the_rate_per_s": {"ωB97M-V": -19.3, "PBE0-D3(BJ)": -16.9, "r²SCAN-D4": -15.0, "ωB97M(2)": -19.1, "CCSD(T)": -18.4}, "spread_across_methods_in_powers_of_ten": 4.2, "in_ωB97M-V": {"set_by": "the products' parting", "ΔH_kJ_per_mol": 431, "log10_of_the_prefactor_of_exp(−ΔH/RT)_per_s": 20.0}}, "400 °C": {"log10_of_the_rate_per_s": {"ωB97M-V": -13.5, "PBE0-D3(BJ)": -11.4, "r²SCAN-D4": -9.9, "ωB97M(2)": -13.3, "CCSD(T)": -12.8}, "spread_across_methods_in_powers_of_ten": 3.6, "in_ωB97M-V": {"set_by": "the products' parting", "ΔH_kJ_per_mol": 430, "log10_of_the_prefactor_of_exp(−ΔH/RT)_per_s": 19.9}}}, "species": [{"species": "Si(vinyl)(NMe2)3", "name": "tris(dimethylamino)(vinyl)silane", "formula": "C8H21N3Si", "spin": "singlet", "starts_relaxed": {"by the learned potential": 40, "by DFT, until clearly higher": 2}, "in_PBE0-D3(BJ)": {"bonds_to_the_centre": [{"ligand": "vinyl", "count": 1, "distances_Å": {"Si–C": 1.865}, "bond_order": 0.81, "relaxed_force_constant_N_per_m": 292, "ligand's_intrinsic_charge_e": -0.32}, {"ligand": "NMe2", "count": 3, "distances_Å": {"Si–N": 1.72}, "bond_order": 0.82, "relaxed_force_constant_N_per_m": 415, "ligand's_intrinsic_charge_e": -0.36}], "angles_degrees": {"C–Si–N": [108, 109], "N–Si–N": [110, 111]}, "centre's_charge_e": {"intrinsic": 1.41, "Bader": 3.09}, "dipole_moment_D": 0.38, "highest_filled_level_eV": -6.01, "orbital_gap_eV": 5.77, "zero_point_energy_kJ_per_mol": 765.7, "entropy_at_298_K_J_per_mol_K": 548, "strongest_harmonic_infrared_bands_[cm⁻¹,km/mol]": [[1245, 223], [1332, 216], [2970, 332], [2975, 280], [3014, 321]], "atoms_Å": "Si 0.000 0.000 0.000; C 2.076 1.552 1.121; C 0.877 1.004 1.304; H 2.579 2.128 1.892; H 2.604 1.445 0.177; H 0.404 1.151 2.274; C -0.756 -2.667 0.025; N 0.224 -1.667 0.357; C 1.507 -2.215 0.713; H -1.715 -2.198 -0.199; H -0.906 -3.362 0.862; H -0.462 -3.269 -0.848; H 1.970 -2.768 -0.118; H 2.192 -1.420 1.009; H 1.415 -2.911 1.556; C 0.998 -0.588 -2.534; N 0.653 0.392 -1.540; C 0.663 1.745 -2.034; H 2.004 -0.408 -2.937; H 0.984 -1.588 -2.101; H 0.301 -0.578 -3.385; H 1.657 2.026 -2.409; H 0.397 2.445 -1.241; H -0.048 1.888 -2.861; C -2.435 0.349 1.252; N -1.676 0.383 0.029; C -2.494 0.475 -1.150; H -1.776 0.265 2.116; H -3.126 -0.507 1.283; H -3.036 1.260 1.375; H -1.871 0.479 -2.044; H -3.093 1.395 -1.148; H -3.196 -0.369 -1.232"}}, {"species": "Si(NMe2)3", "name": "tris(dimethylamido)silicon", "formula": "C6H18N3Si", "spin": "doublet", "⟨S²⟩_in_ωB97M-V": 0.752, "starts_relaxed": {"by the learned potential": 32, "by DFT, until clearly higher": 1}, "in_PBE0-D3(BJ)": {"bonds_to_the_centre": [{"ligand": "NMe2", "count": 3, "distances_Å": {"Si–N": 1.728}, "bond_order": 0.89, "relaxed_force_constant_N_per_m": 370, "ligand's_intrinsic_charge_e": -0.33}], "angles_degrees": {"N–Si–N": [108, 110]}, "centre's_charge_e": {"intrinsic": 1.02, "Bader": 2.32}, "centre's_intrinsic_spin_population": 0.68, "dipole_moment_D": 0.96, "highest_filled_level_eV": -4.45, "orbital_gap_eV": 3.3, "zero_point_energy_kJ_per_mol": 650.1, "entropy_at_298_K_J_per_mol_K": 510, "strongest_harmonic_infrared_bands_[cm⁻¹,km/mol]": [[1016, 439], [1243, 182], [1325, 171], [2982, 630], [3016, 274]], "atoms_Å": "Si 0.000 0.000 0.000; C -2.294 -1.256 -1.024; N -1.234 -1.208 -0.052; C -1.082 -2.426 0.703; H -3.261 -1.434 -0.537; H -2.355 -0.309 -1.560; H -2.146 -2.060 -1.758; H -0.238 -2.343 1.391; H -0.901 -3.293 0.054; H -1.980 -2.638 1.297; C 0.064 0.941 -2.590; N -0.280 1.191 -1.214; C -0.769 2.521 -0.964; H -0.813 1.019 -3.247; H 0.477 -0.064 -2.700; H 0.816 1.653 -2.955; H -0.973 2.652 0.098; H -1.700 2.715 -1.516; H -0.042 3.284 -1.272; C 1.098 1.516 2.009; N -0.021 0.727 1.562; C -1.047 0.552 2.556; H 1.855 1.578 1.225; H 1.572 1.080 2.899; H 0.791 2.539 2.265; H -0.662 0.051 3.454; H -1.862 -0.047 2.151; H -1.459 1.520 2.874"}}, {"species": "vinyl", "name": "vinyl radical", "formula": "C2H3", "smiles": "[CH]=C", "spin": "doublet", "⟨S²⟩_in_ωB97M-V": 0.762}], "run_times": ["search over shapes, conformers and spins, with the learned potential OrbMol-v2, 3 runs (5 to 33 atoms): 14 to 148 s each on 4 vCPUs (AMD EPYC).", "PBE0-D3(BJ) relaxations and vibrations, in the DFT code, 2 runs (28 to 33 atoms): 95 to 184 s each on 16 vCPUs (AMD EPYC).", "single points in four functionals, with PBE0's charges and bond orders, in the DFT code, 2 runs (28 to 33 atoms): 55 to 168 s each on 16 vCPUs (AMD EPYC).", "PBE0-D3(BJ) relaxations and vibrations, in the DFT code (5 atoms): 19 s on 4 vCPUs (AMD EPYC).", "single points in four functionals, with PBE0's charges and bond orders, in the DFT code (5 atoms): 16 s on 4 vCPUs (AMD EPYC).", "CCSD(T) in a triple-zeta basis, and MP2 in a quadruple-zeta one, in the DFT code, 2 runs (28 to 33 atoms): 60 to 62 s each on one H200.", "CCSD(T) in a triple-zeta basis, and MP2 in a quadruple-zeta one, in the DFT code (5 atoms): 8 s on 4 vCPUs (AMD EPYC).", "PBE0-D3(BJ) single points of the two unrelaxed fragments, in the DFT code (28 atoms): 12 s on 8 vCPUs (AMD EPYC)."]}